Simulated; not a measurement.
{"formula": "AuSbTeO6", "space_group": "P-31c", "property": "optical response and colour of a metal", "method": {"name": "r²SCAN", "program": "dft", "known_error": "In our tests on 21 metals, its reflectance near 633 nm missed the measured one by 4 percentage points in the median, but by 19 to 28 in copper, TiN and AuAl₂, and in an earlier test by 38 in VN."}, "notes": ["The spectrum is that of independent particles, without local fields or spin–orbit coupling. The free electrons' damping isn't calculated, but taken as 0.1 eV. The transitions between bands are smeared by 0.1 eV, and their lifetimes, which would smooth peaks and dips, are left out.", "A reflectance is a flat surface's at normal incidence, and the colour is that of its mirror reflection in daylight. They and ε are means over polarisations. The film is free-standing and has that mean ε, and the sunlight is AM1.5G. The sphere is far smaller than the wavelength, and a value for a range is a mean over photon energy. The dip is the lowest clear local minimum from 390 to 750 nm, and its place is only rough."], "caution": "Some of these results are doubtful; see the notes after them.", "structure": {"cell": {"a": 5.277, "c": 10.393}, "sites": [["Au", "2b", 0, 0, 0], ["Sb", "2c", "1/3", "2/3", 0.25], ["Te", "2d", "2/3", "1/3", 0.25], ["O", "12i", 0.0077, 0.3809, 0.6454]], "relaxed_in": "r²SCAN", "starting_structure": "a calculated one from the Alexandria database"}, "values": {"unscreened_plasma_energy_of_free_electrons_eV": null, "polarisation_of_plasmon_and_onset": "none, as they are those of the mean ε", "lowest_plasmon_eV": null, "interband_onset_eV": 0.42, "reflectance_percent": {"450 nm": 10, "550 nm": 14, "633 nm": 14, "650 nm": 14}, "permittivity_at_633_nm": {"ε1": 4.1, "ε2": 1.8}, "dip_in_reflectance": {"wavelength_nm": 460, "reflectance_percent": 10}, "interband_ε2": {"0.5 eV": 1.7, "0.75 eV": 2.5, "1 eV": 2.4, "1.25 eV": 2.3, "1.5 eV": 2.0, "2 eV": 1.8, "3 eV": 0.59, "5 eV": 1.4}, "colour_CIELAB": {"L*": 44, "a*": -2, "b*": 8, "C*": 8}, "sunlight_absorbed_by_an_opaque_piece_percent": 86, "daylight_through_a_10_nm_film_percent": 80, "width_of_hyperbolic_range_eV": 0.0, "absorption_of_a_small_sphere_in_water_um2_per_um3": {"400 to 700 nm": 6.2, "700 to 1350 nm": 5.1}, "mean_interband_ε2_from_800_to_2500_nm": 2.3}, "ground_state": {"method": "r²SCAN", "program": "dft", "energy_above_hull_meV_per_atom": 110, "magnetic_order": "none"}, "notes_on_the_results": {"notes": ["In this method it is a semimetal, whose few free carriers depend on how the Fermi level is smeared. Their plasma energy comes out about 1.1 eV, which is too rough to count as a value, and the plasmon gets none either.", "Up to 8 eV, the mean ε₂ of the transitions between bands has local peaks of 2.4 at 0.8 eV, 2.2 at 3.7 eV, 1.9 at 4.7 eV and 3.5 at 7.0 eV. It first reaches 1 at 0.42 eV.", "At 633 nm, depending on the polarisation, it reflects 12% across c and 17% along c, a contrast of 5 points.", "Between 0.5 and 5 eV, a small sphere of it in water absorbs with its most prominent peak at 3.88 eV, where its cross-section for each volume is 17 μm² per μm³ and ε is 2.7 + 2.1i for the polarisation that absorbs most. The sphere's plasmon needs ε₁ near −3.5 and a small ε₂.", "The remaining notes are on the crystal's structure and ground state.", "The ground state's bands, in r²SCAN, touch or overlap only slightly, and that functional can close a real gap.", "Spin–orbit coupling takes the ground state's density of states at the Fermi level from 0.12 to 0.17 per eV per atom."]}, "run_times": {"this_property": ["r²SCAN single point with independent-particle optics (18 atoms, 320 k-points, 165 bands, k·p interpolation between the k-points): 44 s on 16 vCPUs (AMD EPYC)."]}}